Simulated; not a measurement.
{"formula": "ZrTiO4", "space_group": "I4_1/a", "property": "orbital make-up of the electronic states", "method": {"name": "r²SCAN, with Löwdin's projections of the states", "program": "our DFT code", "known_error": "In our tests on 61 crystals, our DFT code and VASP agreed within 0.05 eV on a centre and 1 point on a share nine times in ten, but another choice of orbitals often changes a share by 10 to 60% of itself, and typically moves a centre by 0.1 eV, or by 0.3 for an early metal's d and 0.7 for a metal's p."}, "notes": ["Our DFT code projects the states on free atoms' orbitals, made orthogonal by Löwdin's method, and our own script averages over energy, so counts and shares are approximate.", "A shell's centre is the mean energy of the middle 80% of its filled states, over all its element's atoms, and its marks are the means around their 10% and 90% points. Its count includes its share of the bonds, so a formally empty shell has one too.", "What a shell has below the lowest energy that is counted, as in the 2s bands of N, O and F, is left out, so its count can be short.", "Energies are from the valence-band top, and states are counted down to −12 eV. A shell may have gaps between its marks, so its centre is a mean and needn't be a level. Weight in a distant band can pull a mark far out, and the centre too.", "The shares of the highest filled and the lowest empty state are means over any states that are degenerate with them. Those within 0.3 eV can differ, since a flatter band nearby can outweigh that state.", "The rest of the states lies in shells that aren't named, such as most elements' outer s, or in no orbital, as between the atoms. Most metals' empty p shells aren't projected on, so their neighbours' counts and shares take in part of that weight.", "The remaining notes are on the crystal's structure and ground state.", "In a wide-gap oxide of Ti, V, Nb, Ta, Mo or W, the gap in r²SCAN is typically 0 to 15% below the measured edge of absorption, by our tests."], "structure": {"origin_choice": 2, "cell": {"a": 4.961, "c": 10.485}, "sites": [["Zr", "4a", 0, 0.25, 0.125], ["Ti", "4b", 0, 0.25, 0.625], ["O", "16f", 0.1858, 0.0157, 0.2888]], "relaxed_in": "r²SCAN", "starting_structure": "a calculated one from the Alexandria database"}, "values": {"filled_shells": {"Zr 4d": {"electrons_per_atom": 1.7, "centre_eV": -3.43, "lower_mark_eV": -4.6, "upper_mark_eV": -1.3}, "Ti 3d": {"electrons_per_atom": 2.0, "centre_eV": -3.03, "lower_mark_eV": -4.5, "upper_mark_eV": -1.4}, "O 2p": {"electrons_per_atom": 4.9, "centre_eV": -2.39, "lower_mark_eV": -4.3, "upper_mark_eV": -0.5}}, "shares_within_0.3_eV_of_the_valence_band_top_percent": {"O 2p": 95, "Zr 4d": 2, "Ti 3d": 2, "the rest": 1}, "shares_within_0.3_eV_of_the_conduction_band_bottom_percent": {"Ti 3d": 77, "Zr 4d": 13, "O 2p": 7, "the rest": 2}, "shares_of_the_highest_filled_state_percent": {"O 2p": 98, "the rest": 1}, "shares_of_the_lowest_empty_state_percent": {"Ti 3d": 78, "Zr 4d": 15, "O 2p": 5, "the rest": 2}}, "ground_state": {"method": "r²SCAN", "program": "our DFT code", "energy_above_hull_meV_per_atom": 13, "magnetic_order": "none"}, "notes_on_the_results": {"notes": ["The remaining notes are on the crystal's structure and ground state.", "Another structure of this formula, one from Alexandria in space group P2/c, lies 8 meV per atom below the crystal."]}, "run_times": {"this_property": ["Our DFT code, r²SCAN single point with density of states (12 atoms, 6×6×6 k-mesh, 13×13×13 k-mesh for the density of states): 12 s on 16 vCPUs (AMD EPYC)."]}}